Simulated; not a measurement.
{"material": "amorphous SiO₂/largely crystalline HfO₂ with an oxide layer of 75% Dy and 25% Zr", "family": "dipole layers between amorphous silica and largely crystalline hafnia", "design": {"dopant": "Dy", "codopant": "Zr", "share": 25}, "added_cations_1e14_per_cm2": {"Dy": 5.44, "Zr": 1.81}, "method": "Learned potentials made this structure. NEP89 quenched the two films, and PET-MAD relaxed them, and then, with every mass set to 25 u, melted the middle of the stack at 5000 K, held it at 3200 K for 4.5 ps, cooled it to 1400 K in 9 ps and then to 100 K, and relaxed it. r²SCAN in our DFT code at 500 eV (PAW, Γ point, dipole correction) then relaxed it for up to 12 steps, towards 0.12 eV/Å. Atoms tagged 0 stayed where the potentials put them, and those tagged 2 moved as one body. The undoped stacks' and crystalline oxides' values were calculated beforehand in our DFT code, with the same PAW files. A threshold shift is the vacuum step of a blank, which is the same stack with a layer of HfO₂, less this stack's. The learned potential is poor for open 4f shells, so it melted Y in place of Dy, and only the DFT relaxation tells the two apart. There Dy is trivalent, with its 4f electrons held in the core, so their levels are left out of the gap.", "check_against_measurements": "This method missed its check: for six elements, differences between mean shifts were 0.32 V off, where 0.25 was allowed and predicting no change gives 0.44. That supports a large change's direction, and not its size. The other quantities are unchecked. Measured with Dy alone, in other stacks: about −0.25 V from a 1 nm cap, of which an unknown share reached the interface (Van Elshocht et al., Journal of Vacuum Science and Technology B 27, 209, 2009). No measured shift was compared for Zr.", "limits": "There is no silicon channel, gate metal or fixed charge, and the layer was put at the interface by hand. The potentials have no explicit long-range electrostatics. PET-MAD's energies favour large dipoles more than r²SCAN's do, so it probably exaggerates differences between layers. The slab's free faces can set its gap. The melt's height is fixed by an assumed volume for each oxide, which the added thickness mostly repeats.", "note": "This is one small glass. Its step scatters from glass to glass by 0.6 to 1.2 V, depending on the layer, so only the mean of many is a prediction. A state's shares are as our DFT code divides it among the atoms, and another division would give other shares.", "caution": "Some of these results are doubtful; see the notes after them.", "zero_of_the_shifts": "The blank only adds HfO₂ to HfO₂, which should shift nothing, yet its vacuum step lies 0.26 ± 0.05 V from that of the stack with no layer, for an unknown cause. So the zero of these shifts is unsure by about that much, and those from the blank were mostly more negative than the measured ones.", "threshold_shift_of_all_cells_V": {"mean": -0.361, "standard_error": 0.074, "cells": 127, "mean_from_the_stack_with_no_layer": -0.1}, "r2SCAN": {"vacuum_step_hafnia_less_silica_eV": -2.301, "slab_gap_eV": 3.757, "highest_filled_state_shares": {"O": 0.95, "Si": 0.03, "Hf": 0.0, "Dy": 0.01, "Zr": 0.0}, "lowest_empty_state_shares": {"O": 0.4, "Si": 0.0, "Hf": 0.6, "Dy": 0.0, "Zr": 0.0}, "threshold_shift_V": 1.285, "largest_force_left_eV_per_angstrom": 0.073, "dopants": {"Dy": {"effective_coordination_number": 5.16, "oxygen_bond_angstrom": 2.25, "share_of_its_oxygens_on_Si": 0.5, "share_of_its_oxygens_on_Hf": 0.46}, "Zr": {"effective_coordination_number": 4.85, "oxygen_bond_angstrom": 2.045, "share_of_its_oxygens_on_Si": 0.33, "share_of_its_oxygens_on_Hf": 0.33}}, "Si_O_Si_bridges": 41, "oxygens_on_one_Si": 14, "O_O_bonds": 0}, "structure_from_the_learned_potentials": {"cell_angstrom": [10.5, 10.5, 29.0], "elements": "O Si O O O Si Si Si Si O O Si O O O O Si O O O O O O Si O Si O O O O O Si O O O O Si O O Si O O Si O Si Si O O O Si Si Si Si O Si Si O Si O O O Si Si O O O O O O O O O O Hf O O O Hf Hf Hf O O O Hf O O O O Hf Hf Hf Hf O Hf Hf O O O O O Hf Hf O O O Hf Hf Hf O O O O O O O Hf O O O O O O O Hf O O Hf Hf Hf O O Hf O O O O Hf O O O O O O Hf O O Dy O O O O Dy O Dy O Zr O Zr O O O O Dy Dy Dy", "tags": "100111011111110000011000110101110111101010111000010100011101000001110001222211122121211111112122112221212221222211121112211212122111221122112212111111111111111111111", "positions_angstrom": [[4.571, 10.033, 12.002], [4.524, 10.298, 5.814], [1.972, 4.996, 6.36], [3.285, 10.481, 9.825], [4.138, 4.332, 11.144], [4.128, 3.198, 12.299], [3.104, 3.962, 6.93], [10.449, 8.139, 12.194], [5.518, 7.306, 9.971], [2.045, 10.426, 12.352], [9.293, 6.366, 10.109], [1.947, 9.78, 13.851], [3.459, 1.923, 11.593], [7.457, 4.247, 10.79], [4.598, 0.019, 7.452], [3.506, 0.895, 5.151], [0.924, 6.164, 6.825], [7.426, 4.479, 6.207], [9.435, 8.549, 8.524], [10.126, 6.689, 12.853], [9.269, 9.236, 12.057], [1.912, 10.171, 6.756], [0.801, 6.593, 8.394], [9.848, 1.529, 6.158], [0.834, 8.6, 13.564], [5.753, 6.782, 12.968], [3.828, 8.836, 5.59], [7.234, 0.309, 12.131], [4.62, 3.964, 6.263], [0.137, 3.576, 12.937], [5.737, 2.975, 12.544], [10.254, 7.402, 9.385], [3.237, 8.404, 8.109], [7.538, 10.172, 14.986], [8.058, 3.25, 13.222], [3.145, 5.156, 15.74], [3.328, 0.329, 11.418], [7.57, 10.186, 7.407], [9.385, 1.738, 14.61], [2.565, 8.672, 6.634], [9.577, 1.405, 11.938], [9.697, 3.078, 6.565], [9.556, 2.46, 13.184], [5.895, 7.49, 11.526], [6.947, 4.024, 12.314], [2.15, 1.126, 6.034], [9.974, 0.565, 7.472], [9.91, 5.659, 6.441], [6.497, 2.114, 6.794], [3.299, 5.121, 9.948], [7.138, 0.727, 6.224], [8.682, 0.138, 11.445], [8.919, 4.444, 6.913], [8.658, 4.427, 8.532], [4.135, 9.626, 8.737], [7.286, 4.929, 9.296], [5.398, 8.812, 9.368], [3.572, 3.663, 15.444], [6.092, 4.233, 8.409], [3.369, 9.29, 14.471], [2.488, 2.455, 6.93], [8.942, 10.105, 8.29], [6.124, 3.7, 6.866], [1.508, 7.546, 6.151], [8.492, 1.073, 5.379], [6.746, 6.463, 9.313], [8.69, 0.159, 9.813], [0.611, 8.047, 10.692], [3.309, 4.565, 8.396], [6.03, 0.002, 5.278], [0.724, 1.404, 5.301], [1.819, 5.165, 10.523], [3.67, 2.767, 22.031], [5.42, 3.883, 22.312], [0.174, 5.294, 21.83], [5.414, 5.254, 23.781], [1.881, 6.696, 19.881], [7.215, 0.2, 19.756], [7.202, 5.519, 19.694], [7.173, 1.3, 23.422], [7.171, 0.044, 21.84], [8.089, 1.797, 17.009], [1.919, 0.004, 23.794], [5.297, 3.107, 18.298], [7.168, 8.018, 22.023], [5.371, 9.457, 20.122], [1.994, 9.455, 20.133], [7.233, 9.487, 18.176], [1.867, 8.09, 18.315], [3.657, 0.28, 19.658], [0.173, 5.516, 19.701], [1.928, 2.926, 18.321], [3.659, 5.294, 21.831], [9.004, 2.93, 18.403], [8.924, 3.882, 22.315], [8.917, 5.257, 23.782], [8.877, 1.418, 19.75], [5.392, 4.159, 20.128], [8.926, 0.005, 23.792], [5.421, 0.005, 23.795], [5.418, 9.135, 22.322], [3.638, 5.609, 19.737], [3.667, 0.043, 21.838], [3.697, 7.022, 18.163], [0.173, 2.767, 22.033], [3.664, 6.545, 23.416], [1.921, 3.885, 22.319], [0.25, 0.342, 19.728], [0.172, 0.045, 21.834], [0.167, 8.019, 22.026], [5.424, 2.447, 23.842], [1.913, 7.698, 23.846], [3.606, 4.221, 18.278], [7.184, 4.034, 18.225], [3.695, 1.66, 18.114], [3.672, 1.298, 23.422], [8.933, 4.132, 20.152], [8.922, 6.651, 20.007], [8.369, 6.604, 15.293], [1.923, 2.447, 23.849], [5.418, 7.695, 23.844], [1.933, 1.498, 19.849], [3.577, 9.588, 18.002], [7.166, 6.548, 23.411], [0.161, 4.151, 18.133], [7.163, 5.293, 21.826], [5.456, 8.117, 18.463], [8.919, 9.135, 22.318], [0.173, 1.296, 23.422], [3.566, 3.379, 13.814], [5.466, 6.661, 19.915], [8.996, 8.134, 18.557], [7.175, 2.768, 22.028], [8.914, 7.697, 23.843], [5.084, 3.174, 16.134], [1.874, 4.153, 20.126], [1.916, 9.135, 22.319], [3.666, 8.018, 22.032], [5.728, 1.478, 19.46], [2.482, 2.652, 16.179], [1.917, 5.255, 23.793], [8.922, 2.448, 23.849], [0.234, 9.517, 18.26], [0.166, 6.549, 23.416], [5.46, 8.123, 16.438], [1.38, 0.205, 15.076], [9.873, 0.338, 16.188], [9.298, 8.674, 16.438], [7.263, 6.995, 18.116], [0.226, 1.628, 17.94], [4.121, 6.521, 9.852], [3.69, 7.193, 15.496], [5.2, 0.8, 14.707], [3.465, 0.544, 16.061], [0.083, 6.895, 18.122], [5.943, 9.963, 13.378], [8.965, 9.398, 20.195], [7.386, 8.218, 15.747], [4.314, 6.524, 13.54], [6.682, 5.448, 12.997], [6.424, 8.008, 13.873], [1.736, 7.828, 16.318], [7.056, 1.944, 15.105], [10.41, 7.02, 15.262], [10.458, 5.057, 11.393]]}, "structure_after_r2SCAN": {"cell_angstrom": [10.5, 10.5, 29.0], "elements": "O Si O O O Si Si Si Si O O Si O O O O Si O O O O O O Si O Si O O O O O Si O O O O Si O O Si O O Si O Si Si O O O Si Si Si Si O Si Si O Si O O O Si Si O O O O O O O O O O Hf O O O Hf Hf Hf O O O Hf O O O O Hf Hf Hf Hf O Hf Hf O O O O O Hf Hf O O O Hf Hf Hf O O O O O O O Hf O O O O O O O Hf O O Hf Hf Hf O O Hf O O O O Hf O O O O O O Hf O O Dy O O O O Dy O Dy O Zr O Zr O O O O Dy Dy Dy", "tags": "100111011111110000011000110101110111101010111000010100011101000001110001222211122121211111112122112221212221222211121112211212122111221122112212111111111111111111111", "positions_angstrom": [[4.717, 10.174, 11.856], [4.524, 10.298, 5.814], [1.972, 4.996, 6.36], [3.255, 10.5, 9.761], [4.345, 4.388, 11.007], [4.269, 3.236, 12.127], [3.104, 3.962, 6.93], [10.568, 8.185, 12.12], [5.634, 7.346, 9.828], [2.147, 10.514, 12.248], [9.327, 6.411, 10.125], [2.086, 9.825, 13.713], [3.529, 2.011, 11.416], [7.463, 4.364, 10.733], [4.598, 0.019, 7.452], [3.506, 0.895, 5.151], [0.924, 6.164, 6.825], [7.426, 4.479, 6.207], [9.435, 8.549, 8.524], [10.274, 6.727, 12.779], [9.398, 9.303, 12.063], [1.912, 10.171, 6.756], [0.801, 6.593, 8.394], [9.848, 1.529, 6.158], [1.021, 8.611, 13.444], [5.836, 6.798, 12.79], [3.828, 8.836, 5.59], [7.363, 0.39, 12.178], [4.62, 3.964, 6.263], [0.296, 3.623, 12.856], [5.858, 2.931, 12.423], [10.274, 7.432, 9.363], [3.237, 8.404, 8.109], [7.687, 10.164, 14.84], [8.197, 3.313, 13.078], [3.224, 5.28, 15.493], [3.418, 0.415, 11.313], [7.57, 10.186, 7.407], [9.509, 1.781, 14.448], [2.565, 8.672, 6.634], [9.701, 1.467, 11.802], [9.697, 3.078, 6.565], [9.697, 2.523, 13.041], [6.129, 7.454, 11.357], [7.015, 4.05, 12.237], [2.15, 1.126, 6.034], [9.974, 0.565, 7.472], [9.91, 5.659, 6.441], [6.497, 2.114, 6.794], [3.414, 5.186, 9.899], [7.138, 0.727, 6.224], [8.775, 0.181, 11.424], [8.919, 4.444, 6.913], [8.658, 4.427, 8.532], [4.135, 9.626, 8.737], [7.291, 4.978, 9.229], [5.444, 8.873, 9.33], [3.717, 3.804, 15.205], [6.092, 4.233, 8.409], [3.555, 9.395, 14.266], [2.488, 2.455, 6.93], [8.942, 10.105, 8.29], [6.124, 3.7, 6.866], [1.508, 7.546, 6.151], [8.492, 1.073, 5.379], [6.827, 6.527, 9.088], [8.687, 0.151, 9.808], [0.68, 8.103, 10.612], [3.309, 4.565, 8.396], [6.03, 0.002, 5.278], [0.724, 1.404, 5.301], [1.98, 5.269, 10.568], [3.908, 2.922, 21.685], [5.658, 4.038, 21.967], [0.412, 5.448, 21.485], [5.652, 5.409, 23.436], [2.097, 6.823, 19.572], [7.459, 0.362, 19.401], [7.424, 5.65, 19.345], [7.411, 1.455, 23.076], [7.409, 0.199, 21.494], [8.172, 1.828, 16.84], [2.157, 0.159, 23.448], [5.528, 3.233, 17.969], [7.406, 8.172, 21.677], [5.609, 9.607, 19.796], [2.214, 9.599, 19.807], [7.486, 9.586, 17.875], [2.09, 8.225, 18.032], [3.897, 0.431, 19.34], [0.399, 5.63, 19.357], [2.133, 3.055, 17.997], [3.897, 5.449, 21.485], [9.214, 3.044, 18.075], [9.162, 4.037, 21.969], [9.155, 5.412, 23.436], [9.11, 1.575, 19.469], [5.63, 4.3, 19.79], [9.164, 0.16, 23.446], [5.659, 0.16, 23.449], [5.656, 9.29, 21.976], [3.866, 5.742, 19.399], [3.905, 0.198, 21.492], [3.916, 7.157, 17.867], [0.411, 2.922, 21.687], [3.902, 6.7, 23.07], [2.159, 4.04, 21.973], [0.467, 0.481, 19.396], [0.41, 0.2, 21.488], [0.405, 8.174, 21.68], [5.662, 2.602, 23.496], [2.151, 7.852, 23.5], [3.834, 4.346, 17.966], [7.409, 4.179, 17.89], [3.932, 1.8, 17.818], [3.91, 1.453, 23.076], [9.168, 4.265, 19.805], [9.143, 6.781, 19.683], [8.586, 6.525, 15.131], [2.161, 2.602, 23.503], [5.656, 7.85, 23.498], [2.152, 1.629, 19.515], [3.79, 9.723, 17.708], [7.404, 6.703, 23.065], [0.38, 4.27, 17.787], [7.401, 5.448, 21.481], [5.676, 8.259, 18.166], [9.157, 9.29, 21.972], [0.411, 1.451, 23.076], [3.671, 3.484, 13.602], [5.704, 6.795, 19.593], [9.226, 8.246, 18.254], [7.413, 2.923, 21.682], [9.152, 7.852, 23.497], [5.241, 3.35, 15.851], [2.095, 4.292, 19.792], [2.154, 9.29, 21.973], [3.904, 8.173, 21.686], [5.947, 1.612, 19.161], [2.645, 2.768, 15.935], [2.155, 5.41, 23.447], [9.16, 2.603, 23.503], [0.429, 9.631, 17.94], [0.405, 6.704, 23.07], [5.647, 8.237, 16.168], [1.522, 0.256, 14.928], [9.996, 0.334, 15.953], [9.525, 8.666, 16.133], [7.481, 7.118, 17.769], [0.408, 1.738, 17.627], [4.234, 6.572, 9.749], [3.868, 7.305, 15.26], [5.344, 0.859, 14.587], [3.596, 0.651, 15.841], [0.311, 6.995, 17.798], [6.01, 9.961, 13.3], [9.202, 9.546, 19.866], [7.602, 8.146, 15.527], [4.338, 6.687, 13.251], [6.652, 5.409, 13.001], [6.547, 7.982, 13.713], [1.956, 7.973, 16.063], [7.227, 1.942, 14.862], [10.647, 6.972, 15.114], [10.587, 5.108, 11.319]]}, "notes_on_the_results": {"known_limit": "Where our DFT code holds a lanthanide's 4f shell in the core, it uses pslibrary's PAW files with an added f projector. That projector was set by agreement with VASP, so a repeat in VASP isn't wholly independent. "}, "run_times": ["melt and quench of 2 cells with the learned potential PET-MAD, 64 runs (165 atoms): 3,005 to 5,240 s each on 4 vCPUs (AMD EPYC).", "r²SCAN relaxation in our DFT code, 128 runs (165 atoms): 149 to 958 s each on 16 vCPUs (AMD EPYC, Intel Xeon).", "HSE06 single point in our DFT code, 4 runs (165 atoms): 611 to 1,019 s each on 16 vCPUs (AMD EPYC, Intel Xeon)."]}